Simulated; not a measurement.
{"formula": "Rb2Cu3AcF12", "space_group": "R-3m", "property": "Bader charges", "method": {"name": "r²SCAN, with Bader's analysis of the density", "program": "our DFT code", "known_error": "In our tests on over 100 crystals, our DFT code's and VASP's mean charges of an element differed by 0.01 e in the median, and by about 0.3 e at most, in perchlorates, where our DFT code's match a calculation with all the electrons."}, "notes": ["A Bader charge is not an oxidation state: in a salt it's usually smaller, and in an alloy it also counts how the atoms share the space.", "Our own script averages the atoms' charges, and gives any maximum of the density on a bond between two like atoms of a non-metal or metalloid to those atoms.", "Electrons between the atoms, as in an electride, count as an atom's unless the density has a maximum there.", "The values leave out spin–orbit coupling.", "The remaining notes are on the crystal's structure and ground state.", "Without a U, r²SCAN can turn an insulating oxide or halide with moments into a metal.", "r²SCAN can give a metal moments that are too large, or that the real one lacks, and can choose the wrong order."], "caution": "The crystal's structure or ground state is in some doubt; see the notes after the results.", "structure": {"cell": {"a": 7.595, "c": 16.296}, "sites": [["Rb", "6c", 0, 0, 0.3939], ["Cu", "9d", 0.5, 0, 0.5], ["Ac", "3a", 0, 0, 0], ["F", "18h", 0.1219, 0.8781, 0.1428], ["F", "18h", 0.1496, 0.8504, 0.7191]], "relaxed_in": "r²SCAN", "starting_structure": "a calculated one from the Alexandria database"}, "values": {"mean_charges_e": {"Rb": 0.93, "Cu": 1.55, "Ac": 2.5, "F": -0.75}, "mean_basin_volumes_Å3": {"Rb": 26.6, "Cu": 8.0, "Ac": 19.7, "F": 14.5}}, "ground_state": {"method": "r²SCAN", "program": "our DFT code", "energy_above_hull_meV_per_atom": 25, "magnetic_order": "ferromagnetic", "kind_of_order_is_decided_in_this_method": false}, "notes_on_the_results": {"notes": ["The remaining notes are on the crystal's structure and ground state.", "The magnetic order is undecided, since the lowest states are too close to rank with confidence."]}, "run_times": {"this_property": ["Our DFT code, r²SCAN single point with Bader charges (18 atoms, 400 k-points, spin-polarised): 63 s on 16 vCPUs (Intel Xeon)."]}}